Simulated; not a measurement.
{"formula": "Cu2InAlSe4", "space_group": "I-4", "property": "electronic permittivity and Born charges", "method": {"name": "HSE06 perturbation theory, with the ions held, on the structure from r²SCAN", "program": "dft", "known_error": "In our tests of HSE06 on 19 crystals without moments, the electronic permittivity was typically 2% from the measured one, and at worst 35% too low."}, "notes": ["The structure's stability wasn't tested in HSE06.", "The remaining notes are on the crystal's structure and ground state.", "r²SCAN puts Cu's and Ag's filled d levels too high, so such a compound's gap is typically 0.6 to 1.1 eV too narrow, and can close."], "caution": "Some of these results are doubtful; see the notes after them.", "structure": {"cell": {"a": 5.697, "c": 11.362}, "sites": [["Cu", "2a", 0, 0, 0], ["Cu", "2c", 0, 0.5, 0.25], ["In", "2b", 0, 0, 0.5], ["Al", "2d", 0, 0.5, 0.75], ["Se", "8g", 0.2337, 0.2369, 0.8681]], "relaxed_in": "r²SCAN", "starting_structure": "a calculated one from the Materials Project"}, "values": {"electronic_permittivity": null, "refractive_index": null, "principal_refractive_indices": null, "birefringence": null, "reflectance_below_the_gap": null, "electronic_polarisability_Å3_per_formula_unit": null, "electronic_permittivity_tensor": null, "born_charges_e": null}, "ground_state": {"method": "r²SCAN", "program": "dft", "energy_above_hull_meV_per_atom": 4, "magnetic_order": "none"}, "notes_on_the_results": {"notes": ["The numbers that follow are only as calculated, and are too unsure to count as results. The response to a field didn't converge with the k-points of our usual mesh, and no finer one was run.", "Electronic permittivity ε∞, with the ions held: 6.95 in the plane of a and b and 6.89 along c, with a mean of 6.93. Well below the gap and above the vibrations, the mean gives a refractive index of 2.633, and the birefringence is 0.011, with the lower index for a field along c.", "Born charges in e, as means over directions: Cu1 +0.94, Cu2 +0.95, In +2.86, Al +2.49, Se −1.81 (principal values −2.46, −1.63 and −1.33).", "Where the gap without exact exchange is narrow or closed, as it is here, HSE06's electronic permittivity can be far off."]}, "run_times": {"this_property": ["HSE06 single point (8 atoms, 4×4×4 k-mesh): 42 s on 16 vCPUs (AMD EPYC).", "HSE06 DFPT permittivity and Born charges with their ground state (8 atoms, 4×4×4 k-mesh): 11 min on 16 vCPUs (Intel Xeon).", "Together these used 3.2 vCPU-hours."]}}